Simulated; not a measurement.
{"formula": "Na2InTiS4", "space_group": "P2/m", "property": "electric field gradients and quadrupole couplings", "method": {"name": "r²SCAN", "program": "dft", "known_error": "In our tests on 74 crystals, none a known magnet or with a U, 83 quadrupole couplings lay typically 10% from the measured ones, but small ones can be far off, and in four salts with nearly degenerate d orbitals Fe's Mössbauer splittings were mostly 1.6 to 3 times too large."}, "notes": ["The gradients are for atoms at rest. Vzz is the tensor's principal value of largest size. A coupling is the size of eQVzz/h, for the isotope's tabulated quadrupole moment Q (Stone, IAEA, INDC(NDS)-0833, 2021). A site's number counts its element's sites in the structure's order.", "Spin–orbit coupling is left out, which can move the gradients at and beside In. In our tests it moved some heavy elements' by next to nothing, and Bi's in Bi₂Se₃ by over half.", "The gradients are those of the magnetic state, whose order, uneven filling of the orbitals or slight distortion can give a site a gradient or an asymmetry that the structure's symmetry forbids. Where it makes a site's atoms differ, the largest is given. An NQR line leaves out the hyperfine field of that order, which would split it.", "The remaining notes are on the crystal's structure and ground state.", "r²SCAN can choose the wrong magnetic order, or give one to a crystal that really has none."], "caution": "The crystal's structure or ground state is in some doubt; see the notes after the results.", "values": {"sites": {"Na1": {"Vzz_1e21_V_per_m2": -0.24, "asymmetry": 0.43, "isotope": "23Na", "quadrupole_coupling_size_MHz": 0.608, "highest_NQR_line_MHz": 0.313}, "Na2": {"Vzz_1e21_V_per_m2": -0.36, "asymmetry": 0.15, "isotope": "23Na", "quadrupole_coupling_size_MHz": 0.91, "highest_NQR_line_MHz": 0.457}, "In": {"Vzz_1e21_V_per_m2": 3.79, "asymmetry": 0.06, "Vzz_axis": "at 85° to its shortest bond (to S)", "isotope": "115In", "quadrupole_coupling_size_MHz": 70.8, "highest_NQR_line_MHz": 11.8}, "Ti": {"Vzz_1e21_V_per_m2": 7.77, "asymmetry": 0.01, "isotope": "49Ti", "quadrupole_coupling_size_MHz": 46.4, "highest_NQR_line_MHz": 9.94}, "S1": {"Vzz_1e21_V_per_m2": -3.01, "asymmetry": 0.31, "isotope": "33S", "quadrupole_coupling_size_MHz": 5.04, "highest_NQR_line_MHz": 2.56}, "S2": {"Vzz_1e21_V_per_m2": -2.03, "asymmetry": 0.46, "isotope": "33S", "quadrupole_coupling_size_MHz": 3.41, "highest_NQR_line_MHz": 1.76}}}, "structure": {"cell": {"a": 6.578, "b": 3.714, "c": 6.901, "beta": 108.36}, "sites": [["Na", "1a", 0, 0, 0], ["Na", "1e", 0.5, 0.5, 0], ["In", "1f", 0, 0.5, 0.5], ["Ti", "1g", 0.5, 0, 0.5], ["S", "2m", 0.2493, 0, 0.7156], ["S", "2n", 0.274, 0.5, 0.2862]], "relaxed_in": "r²SCAN", "starting_structure": "a calculated one from the Alexandria database"}, "ground_state": {"method": "r²SCAN", "program": "dft", "energy_above_hull_meV_per_atom": 31, "magnetic_order": "antiferromagnetic"}, "notes_on_the_results": {"notes": ["Among the atoms of In, Vzz lies along 2 different directions.", "By Löwdin's projections, In's p orbital along the axis of Vzz holds 0.53 electrons, and the two across it 0.53 each on average. These counts move charge from anions to cations, so they compare only between sites with like neighbours, and to about 0.03 electron. In our tests an imbalance of under 0.2 electron followed the gradient poorly.", "The remaining notes are on the crystal's structure and ground state.", "Calculated moments can open a gap as narrow as this crystal's in one that is really a metal, as r²SCAN's do in TaSe₂, though a real gap may also be wider."]}, "run_times": {"this_property": ["r²SCAN single point with electric field gradients, with its SCF unconverged, 2 runs (32 atoms, 150 k-points, spin-polarised): 8.8 to 18 min each on 16 vCPUs (Intel Xeon).", "r²SCAN single point with electric field gradients (32 atoms, 150 k-points, spin-polarised): 12 min on 32 vCPUs (Intel Xeon).", "r²SCAN single point, with its SCF unconverged (32 atoms, 150 k-points, spin-polarised): 14 min on 16 vCPUs (Intel Xeon).", "r²SCAN single point (32 atoms, 150 k-points, spin-polarised): 11 min on 32 vCPUs (Intel Xeon).", "Together these used 23 vCPU-hours."]}}